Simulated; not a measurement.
{"formula": "Y6RhP2Se3", "space_group": "C2/m", "property": "plasma frequency and Fermi velocity", "method": {"name": "r²SCAN", "program": "The DFT code and BoltzTraP2 26.3.1", "known_error": "In our tests on 28 metals, its plasma frequencies missed the measured ones by 13% in the median and were mostly too high, most of all in the magnets Fe and FeSn, at 1.7 and 2.6 times the measured."}, "notes": ["BoltzTraP2 interpolated the bands from 1453 irreducible k-points. The sums over the Fermi surface are at 300 K, without spin–orbit coupling. The plasma frequency is Drude's, unscreened. All electrons are taken to have one mean free path λ, which isn't calculated. Correlations that make electrons heavier are left out."], "values": {"plasma_frequency_eV": 2.18, "rms_fermi_velocity_1e5_m_per_s": 3.06, "resistivity_times_mean_free_path_1e-16_ohm_m2": 35.7, "lowest_plasma_frequency_eV": 1.67, "highest_plasma_frequency_eV": 2.54, "resistivity_times_mean_free_path_along_best_axis_1e-16_ohm_m2": 28.7, "resistivity_times_mean_free_path_along_worst_axis_1e-16_ohm_m2": 53.7}, "structure": {"cell": {"a": 17.749, "b": 4.021, "c": 8.202, "beta": 104.12}, "sites": [["Y", "4i", 0.1603, 0, 0.0935], ["Y", "4i", 0.1716, 0, 0.5721], ["Y", "4i", 0.4966, 0, 0.7628], ["Rh", "2a", 0, 0, 0], ["P", "4i", 0.3332, 0, 0.6647], ["Se", "2c", 0, 0, 0.5], ["Se", "4i", 0.3305, 0, 0.168]], "relaxed_in": "r²SCAN", "starting_structure": "a calculated one from the Alexandria database"}, "ground_state": {"method": "r²SCAN", "program": "dft", "energy_above_hull_meV_per_atom": 44, "magnetic_order": "none"}, "notes_on_the_results": {"notes": ["The plasma frequency is 2.54 eV along b, 2.23 at 2° from the normal to the ab plane and 1.67 at 2° from a, with a root mean square of 2.18. On their own k-mesh, these sums have 0.46 states per eV and atom at the Fermi level.", "The resistivity times λ is 28.7 × 10⁻¹⁶ Ω m² along b, 32.7 at 7° from the normal to the ab plane and 53.7 at 7° from a, with a harmonic mean of 35.7."]}, "run_times": {"this_property": ["r²SCAN single point with band energies, 7 runs (12 atoms, 160 k-points): from 8 s (bands at 86 k-points) to 1.8 min (bands at 1,453 k-points) on 16 vCPUs, summing to 3.3 min.", "BoltzTraP2, band interpolation and Boltzmann transport, 4 runs (12 atoms, 4 bands): from 3 s (86 irreducible k-points) to 18 s (1,453 irreducible k-points) on 4 vCPUs (Intel Xeon), summing to 29 s.", "Together these used 55 vCPU-minutes."]}}